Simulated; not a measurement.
{"formula": "Pd2AlBi", "space_group": "P4/mmm", "property": "relaxed structure and formation energy", "method": {"name": "r²SCAN", "program": "dft", "known_error": "On compounds other than oxides and halides in our tests, it missed measured formation enthalpies by 0.06 eV per atom and volumes by 1.6% on average. Its competing phases and elements may have used any of our builds. Put on one zero, their energies agreed within 0.13 meV per atom in nine of ten, but about one magnetic run in fifty ended in another state."}, "notes": ["A learned potential took the relaxation's first steps, and DFT finished it. No distortion of lower symmetry was looked for, except any that an order of spins or orbitals brings, so the crystal may be unstable against one.", "The values with spin–orbit coupling rest on a further run, with no atom moved. All the others leave it out. In our tests on four compounds of Pb, formation energies lay 0.12 eV per atom below measured enthalpies on average without the coupling, and 0.03 below with it.", "The hull is built from a list of measured and predicted phases of these elements, in the same method. Most of those were relaxed by a learned potential and then loosely by DFT, which in a few left the potential's cell as it was.", "In our tests the cohesive energies of 22 transition metals missed by 0.4 eV per atom on average, and a compound carries its elements' errors in proportion.", "Without spin–orbit coupling, which lowers free atoms of Tl, Pb, Bi and Po, the cohesive energy is too high.", "The states at the Fermi level are averaged over about 0.1 eV.", "The formation energy is relative to fcc Pd (ferromagnetic in r²SCAN, unlike the real metal; the moments lower that metal by about 10 meV per Pd atom), fcc Al and rhombohedral Bi.", "Our list of phases has no other structure of this formula, so none was compared."], "structure": {"cell": {"a": 3.145, "c": 7.249}, "sites": [["Pd", "2g", 0, 0, 0.1926], ["Al", "1c", 0.5, 0.5, 0], ["Bi", "1d", 0.5, 0.5, 0.5]], "relaxed_in": "r²SCAN", "before_relaxation": {"source": "a calculated one from the Alexandria database", "space_group": "P4/mmm", "cell": {"a": 3.172, "c": 7.273}, "sites": [["Pd", "2g", 0, 0, 0.194], ["Al", "1c", 0.5, 0.5, 0], ["Bi", "1d", 0.5, 0.5, 0.5]]}}, "values": {"formation_energy_eV_per_atom": -0.499, "energy_above_hull_meV_per_atom": 123, "cohesive_energy_eV_per_atom": 4.02, "band_gap_eV": 0.0, "states_at_fermi_level_per_eV_per_atom": 0.37, "unenhanced_sommerfeld_coefficient_mJ_per_K2_per_mol_of_atoms": 0.86, "density_g_per_cm3": 10.39, "volume_Å3_per_atom": 17.93, "magnetic_order": "none", "formation_energy_with_spin_orbit_eV_per_atom": -0.469, "band_gap_with_spin_orbit_eV": 0.0, "states_at_fermi_level_with_spin_orbit_per_eV_per_atom": 0.33, "dimensions_of_bonding": 3, "is_polar": false, "nearest_neighbours_Å": {"Pd–Al": 2.63, "Bi–Bi": 3.15}, "neighbours": {"Pd": "4 Al at 2.63 Å, 5 Pd (1 at 2.79 and 4 at 3.15 Å) and 4 Bi at 3.15 Å", "Al": "8 Pd at 2.63 Å [cube]", "Bi": "4 Bi at 3.15 Å and 8 Pd at 3.15 Å [cuboctahedron]"}, "shortest_distances_of_other_pairs_Å": {"Al–Al": 3.15, "Al–Bi": 3.62}, "lowest_mixture_of_other_formulas": [{"formula": "Pd5Al3", "space_group": "Pbam", "share_of_atoms": 0.5, "formation_energy_eV_per_atom": -0.853, "structure_is_from": "the Materials Project"}, {"formula": "PdBi2", "space_group": "Fm-3m", "share_of_atoms": 0.375, "formation_energy_eV_per_atom": -0.214, "structure_is_from": "Alexandria"}, {"formula": "PdAl", "space_group": "P2_13", "share_of_atoms": 0.125, "formation_energy_eV_per_atom": -0.926, "structure_is_from": "the Materials Project"}], "energy_above_that_mixture_meV_per_atom": 123}, "notes_on_the_results": {"notes": ["The PdBi₂ in the mixture lies 18 meV per atom below a measured form, which is in space group C2/m (COD 9012855).", "No lower state came from starting with parallel spins."]}, "run_times": {"relaxation_and_ground_state": ["The learned potential PET-MAD, first guess at the structure, which DFT may not use (4 atoms): 16 s on 4 vCPUs (Intel Xeon).", "r²SCAN single point, 4 runs (4 atoms): from 5 s (432 k-points, light settings) to 7 s (432 k-points, spin-polarised, light settings) on 4 vCPUs, summing to 24 s.", "r²SCAN relaxation (4 atoms, 576 k-points, 6 steps): 12 s on 4 vCPUs (AMD EPYC).", "r²SCAN relaxation (4 atoms, 2,904 k-points, 6 steps): 10 s on 16 vCPUs (AMD EPYC).", "r²SCAN single point with band energies (4 atoms, 600 k-points, bands at 270 k-points): 9 s on 4 vCPUs (AMD EPYC).", "r²SCAN single point with density of states (4 atoms, 2,000 k-points): 14 s on 4 vCPUs (AMD EPYC).", "r²SCAN+SOC single point with density of states (4 atoms, 2,000 k-points): 12 s on 16 vCPUs (AMD EPYC).", "Together these used 11 vCPU-minutes."]}}